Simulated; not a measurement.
{"formula": "W3Se2S4", "space_group": "P-6m2", "property": "electronic permittivity and Born charges", "method": {"name": "HSE06 perturbation theory, with the ions held, on the structure from r²SCAN+rVV10", "program": "dft", "known_error": "In our tests of HSE06 on 19 crystals without moments, the electronic permittivity was typically 2% from the measured one, and at worst 35% too low."}, "notes": ["The indices and the reflectance, at normal incidence, hold well below the gap and above the vibrations, and the polarisability is by Clausius and Mossotti's relation. A single permittivity is a mean over directions, and the single index and the reflectance follow from the mean electronic permittivity. The principal indices are listed lowest first, and the birefringence is their spread.", "Tensors have x along a and y in the plane of a and b, and a Born tensor is that of the atom at its site's listed position, with a row for each direction of the field. An element's sites are numbered in the structure's order.", "The structure's stability wasn't tested in HSE06.", "The values leave out spin–orbit coupling.", "The remaining notes are on the crystal's structure and ground state.", "With spin–orbit coupling a gap in r²SCAN+rVV10 is usually too narrow, so it needn't be nearer the real one than the gap without."], "caution": "Some of these results are doubtful; see the notes after them.", "structure": {"cell": {"a": 3.21, "c": 19.665}, "sites": [["W", "1a", 0, 0, 0], ["W", "2h", "1/3", "2/3", 0.3271], ["Se", "2h", "1/3", "2/3", 0.0864], ["S", "2g", 0, 0, 0.2483], ["S", "2g", 0, 0, 0.4058]], "relaxed_in": "r²SCAN+rVV10", "starting_structure": "a calculated one from the Alexandria database"}, "values": {"electronic_permittivity": 10.2, "refractive_index": 3.19, "principal_refractive_indices": [2.204, 3.589, 3.589], "birefringence": 1.385, "reflectance_below_the_gap": 0.274, "electronic_polarisability_Å3_per_formula_unit": 31.6, "electronic_permittivity_tensor": [[12.9, 0, 0], [0, 12.9, 0], [0, 0, 4.86]], "born_charges_e": [{"site": "W1", "mean": -1.02, "tensor": [[-1.31, 0, 0], [0, -1.31, 0], [0, 0, -0.44]]}, {"site": "W2", "mean": -0.43, "tensor": [[-0.48, 0, 0], [0, -0.48, 0], [0, 0, -0.31]]}, {"site": "Se", "mean": 0.52, "tensor": [[0.67, 0, 0], [0, 0.67, 0], [0, 0, 0.23]]}, {"site": "S1", "mean": 0.22, "tensor": [[0.24, 0, 0], [0, 0.24, 0], [0, 0, 0.18]]}, {"site": "S2", "mean": 0.2, "tensor": [[0.24, 0, 0], [0, 0.24, 0], [0, 0, 0.13]]}]}, "ground_state": {"method": "r²SCAN+rVV10", "program": "dft", "energy_above_hull_meV_per_atom": 20, "magnetic_order": "none"}, "notes_on_the_results": {"notes": ["Where the gap without exact exchange is narrow or closed, as it is here, HSE06's electronic permittivity can be far off.", "The remaining notes are on the crystal's structure and ground state.", "In a separate calculation of its elastic constants at 0 K, a strain lowered the structure's energy, so it came out mechanically unstable. These values are for it undistorted.", "At its size, the gap in r²SCAN+rVV10 is typically 20 to 40% too narrow, by our tests, and can be under half the real one."]}, "run_times": {"this_property": ["HSE06 single point (9 atoms, 98 k-points): 30 s on 16 vCPUs (Intel Xeon).", "HSE06 DFPT permittivity and Born charges with their ground state (9 atoms, 98 k-points, 200-point non-uniform k-mesh for the field's response in a reduced basis, 16-point k-mesh for the exact exchange in that response): 23 min on 32 vCPUs (Intel Xeon).", "Together these used 12 vCPU-hours."]}}